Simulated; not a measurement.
{"formula": "NiPtCuIn", "space_group": "F-43m", "property": "plasma frequency and Fermi velocity", "method": {"name": "r²SCAN", "program": "The DFT code and BoltzTraP2 26.3.1", "known_error": "In our tests on 28 metals, its plasma frequencies missed the measured ones by 13% in the median and were mostly too high, most of all in the magnets Fe and FeSn, at 1.7 and 2.6 times the measured."}, "notes": ["BoltzTraP2 interpolated the bands from 120 irreducible k-points. The sums over the Fermi surface are at 300 K, without spin–orbit coupling. The plasma frequency is Drude's, unscreened. All electrons are taken to have one mean free path λ, which isn't calculated. Correlations that make electrons heavier are left out."], "structure": {"cell": {"a": 6.129}, "sites": [["Ni", "4a", 0, 0, 0], ["Pt", "4b", 0.5, 0.5, 0.5], ["Cu", "4c", 0.25, 0.25, 0.25], ["In", "4d", 0.75, 0.75, 0.75]], "relaxed_in": "r²SCAN", "starting_structure": "a calculated one from the Open Quantum Materials Database"}, "values": {"plasma_frequency_eV": 6.32, "rms_fermi_velocity_1e5_m_per_s": 6.47, "resistivity_times_mean_free_path_1e-16_ohm_m2": 8.46}, "ground_state": {"method": "r²SCAN", "program": "dft", "energy_above_hull_meV_per_atom": 110, "magnetic_order": "none"}, "notes_on_the_results": {"notes": ["On their own k-mesh, these sums have 0.52 states per eV and atom at the Fermi level."]}, "run_times": {"this_property": ["r²SCAN single point with band energies, 3 runs (4 atoms, 9×9×9 k-mesh): from 10 s (bands at 56 k-points) to 16 s (bands at 320 k-points) on 4 vCPUs (AMD EPYC), summing to 38 s.", "BoltzTraP2, band interpolation and Boltzmann transport, 2 runs (4 atoms, 3 bands): 9 s (56 irreducible k-points) and 9 s (120 irreducible k-points) on 4 vCPUs (AMD EPYC).", "Together these used 3.7 vCPU-minutes."]}}